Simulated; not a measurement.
{"formula": "InAlSb2", "space_group": "R3m", "property": "Seebeck coefficient against doping and temperature", "of": {"carriers": "holes"}, "method": {"name": "Boltzmann equation at a constant relaxation time, on r²SCAN's bands with spin–orbit coupling and without rVV10", "program": "The DFT code and BoltzTraP2 26.3.1", "known_error": "In our tests on 18 doped crystals with gaps under 1 eV in r²SCAN, it missed 76 measured coefficients by 24 μV/K in the median, and nine in ten by under 100."}, "notes": ["BoltzTraP2 interpolated the bands from 307 k-points that symmetry leaves distinct, and misses further points near the edges by about 1 meV.", "Each mass is that of one parabolic band with as many holes and the same conductivity or Seebeck coefficient. Those are of the holes alone, and count the undoped crystal's own among them.", "The values without an axis are for grains of all orientations side by side.", "While one sign of carrier conducts, the coefficient depends on how the relaxation time changes with energy, and not on its length. The second set of values has scattering in proportion to the density of states, which in doped crystals missed measurements by more, nearly always falling short, and sometimes had the wrong sign.", "Doping only moves the Fermi level in the static crystal's bands, which is crude at 10²¹ per cm³. Phonon drag and polarons are left out, and whether the crystal can be so doped or so heated isn't calculated.", "The remaining notes are on the crystal's structure and ground state.", "Without spin–orbit coupling, a narrow gap in r²SCAN+rVV10 of a compound of Sb, Te, Hg or Tl can be too wide as well as too narrow.", "With spin–orbit coupling a gap in r²SCAN+rVV10 is usually too narrow, so it needn't be nearer the real one than the gap without."], "caution": "Some of these results are doubtful; see the notes after them.", "values": {"net_doping_per_cm3": [1e+18, 1e+19, 1e+20, 1e+21], "seebeck_coefficient_microvolt_per_K": {"300 K": [317, 158, 79, null], "600 K": [468, 283, 142, null], "900 K": [347, 359, 193, 74]}, "seebeck_coefficient_with_scattering_by_density_of_states_microvolt_per_K": {"300 K": [222, 65, 31, null], "600 K": [347, 164, 60, null], "900 K": [280, 238, 96, 24]}, "seebeck_coefficient_by_axis_microvolt_per_K": {"a": {"300 K": [312, 152, 75, null], "600 K": [458, 274, 138, null], "900 K": [369, 352, 189, 71]}, "c": {"300 K": [378, 212, 96, null], "600 K": [524, 332, 162, null], "900 K": [256, 391, 210, 82]}}, "conductivity_over_relaxation_time_1e18_per_ohm_m_s": {"300 K": [0.12, 0.96, 6.7, null], "600 K": [0.082, 0.78, 6.5, null], "900 K": [0.09, 0.68, 6.1, 46]}, "conductivity_over_relaxation_time_by_axis_1e18_per_ohm_m_s": {"a": {"300 K": [0.16, 1.3, 8.0, null], "600 K": [0.11, 0.99, 7.8, null], "900 K": [0.11, 0.83, 7.3, 53]}, "c": {"300 K": [0.032, 0.32, 4.0, null], "600 K": [0.036, 0.36, 3.9, null], "900 K": [0.054, 0.37, 3.8, 32]}}, "undoped_seebeck_coefficient_microvolt_per_K": {"600 K": -253, "900 K": -201}, "undoped_seebeck_coefficient_with_scattering_by_density_of_states_microvolt_per_K": {"600 K": -205, "900 K": -114}, "undoped_seebeck_coefficient_by_axis_microvolt_per_K": {"a": {"600 K": -152, "900 K": -148}, "c": {"600 K": -531, "900 K": -344}}, "undoped_conductivity_over_relaxation_time_1e18_per_ohm_m_s": {"600 K": 0.0029, "900 K": 0.067}, "undoped_conductivity_over_relaxation_time_by_axis_1e18_per_ohm_m_s": {"a": {"600 K": 0.0032, "900 K": 0.074}, "c": {"600 K": 0.0023, "900 K": 0.055}}, "undoped_carriers_of_each_sign_per_cm3": {"600 K": 1.3e+16, "900 K": 3.5e+17}, "fermi_level_below_the_valence_band_top_eV": {"300 K": [-0.03, 0.05, 0.18, null], "600 K": [-0.14, -0.01, 0.16, null], "900 K": [-0.27, -0.09, 0.12, 0.49]}, "conductivity_mass_in_electron_masses": {"300 K": [0.24, 0.29, 0.42, null], "600 K": [0.34, 0.36, 0.44, null], "900 K": [0.41, 0.42, 0.46, 0.61]}, "seebeck_mass_in_electron_masses": {"300 K": [0.25, 0.31, 0.59, null], "600 K": [0.41, 0.44, 0.61, null], "900 K": [0.54, 0.56, 0.65, 0.85]}, "highest_power_factor_over_relaxation_time_1e10_W_per_m_K2_s": {"300 K": 4.3, "600 K": 15, "900 K": 28}, "doping_at_that_power_factor_per_cm3": {"300 K": 1e+20, "600 K": 3e+20, "900 K": 4e+20}, "seebeck_coefficient_at_that_power_factor_microvolt_per_K": {"300 K": 68, "600 K": 97, "900 K": 116}, "with_a_coefficient_of_at_least_100_microvolt_per_K": {"highest_power_factor_over_relaxation_time_1e10_W_per_m_K2_s": {"300 K": 3.5, "600 K": 15}, "doping_at_that_power_factor_per_cm3": {"300 K": 5e+19, "600 K": 2e+20}, "seebeck_coefficient_at_that_power_factor_microvolt_per_K": {"300 K": 100, "600 K": 100}}, "gap_of_these_bands_eV": 0.72}, "structure": {"cell": {"a": 4.48, "c": 21.959}, "sites": [["In", "3a", 0, 0, 0], ["Al", "3a", 0, 0, 0.4989], ["Sb", "3a", 0, 0, 0.1285], ["Sb", "3a", 0, 0, 0.6199]], "relaxed_in": "r²SCAN+rVV10", "starting_structure": "a calculated one from the Alexandria database"}, "ground_state": {"method": "r²SCAN+rVV10", "program": "dft", "energy_above_hull_meV_per_atom": 15, "magnetic_order": "none"}, "notes_on_the_results": {"notes": ["The undoped crystal's own electrons and holes change the coefficient by 10 μV/K or more up to 10¹⁸ per cm³ at 900 K, and the second set's often at heavier doping and lower temperature too. Those values hang on the gap, and on giving electrons and holes the same relaxation time. r²SCAN usually makes a gap too narrow. HSE06 gives these bands a gap of 0.91 eV.", "The bands have a gap of 0.72 eV, against a gap of 0.95 eV without spin–orbit coupling.", "Within 0.3 eV of their top, the valence bands have maxima at Γ (one valley) and at Γ (one valley, 0.14 eV lower).", "The undoped values hang on the gap, and the coefficient above all on the assumption that electrons and holes have the same relaxation time. At 600 K they hold only for a perfect crystal, since a real one's defects can outnumber so few carriers. At 300 K the gap is too wide for the sums to give them.", "A null Seebeck coefficient at one doping is where the Fermi level would lie over 0.5 eV beyond the gap, which wasn't calculated.", "The highest power factor is sought among the dopings of 10¹⁷ to 10²¹ per cm³ that give the coefficient the carriers' own sign, and leave the Fermi level within 0.5 eV of the gap. At 300 and 600 K its coefficient is under 100 μV/K in size, so the carriers' own conduction of heat would leave a poor thermoelectric.", "The remaining notes are on the crystal's structure and ground state.", "The crystal lies 15 meV per atom above another structure of this formula, one from Alexandria in space group I-42d."]}, "run_times": {"this_property": ["r²SCAN single point, 2 runs (4 atoms): 4 s (108 k-points) and 7 s (338 k-points) on 4 vCPUs (AMD EPYC).", "r²SCAN single point with band energies, 2 runs (4 atoms, 196 k-points): 6 s (bands at 3 k-points) and 10 s (bands at 98 k-points) on 4 vCPUs (AMD EPYC).", "r²SCAN+SOC single point with band energies, 2 runs (4 atoms, 196 k-points): 13 s (bands at 32 k-points) and 20 s (bands at 42 k-points) on 4 vCPUs (AMD EPYC).", "r²SCAN+SOC single point with band energies, 2 runs (4 atoms, 196 k-points): 15 s (bands at 133 k-points) and 17 s (bands at 132 k-points) on 16 vCPUs (AMD EPYC).", "BoltzTraP2, band interpolation and Boltzmann transport (4 atoms, 12 bands, 307 irreducible k-points): 17 s on 4 vCPUs (Intel Xeon).", "BoltzTraP2, band interpolation and search for valleys (4 atoms, 12 bands, 307 irreducible k-points): 18 s on 4 vCPUs (Intel Xeon).", "Together these used 15 vCPU-minutes."]}}